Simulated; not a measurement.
{"material": "amorphous SiO₂/largely crystalline HfO₂ with an oxide layer of 75% V and 25% Ca", "family": "dipole layers between amorphous silica and largely crystalline hafnia", "design": {"dopant": "Ca", "codopant": "V", "share": 75}, "added_cations_1e14_per_cm2": {"Ca": 1.81, "V": 5.44}, "method": "Learned potentials made this structure. NEP89 quenched the two films, and PET-MAD relaxed them, and then, with every mass set to 25 u, melted the middle of the stack at 5000 K, held it at 3200 K for 4.5 ps, cooled it to 1400 K in 9 ps and then to 100 K, and relaxed it. r²SCAN at 500 eV (PAW, Γ point, dipole correction) then relaxed it for up to 12 steps, towards 0.12 eV/Å. Atoms tagged 0 stayed where the potentials put them, and those tagged 2 moved as one body. The undoped stacks' and crystalline oxides' values were calculated beforehand in the DFT code, with the same PAW files. A threshold shift is the vacuum step of a blank, which is the same stack with a layer of HfO₂, less this stack's.", "check_against_measurements": "This method missed its check: for six elements, differences between mean shifts were 0.32 V off, where 0.25 was allowed and predicting no change gives 0.44. That supports a large change's direction, and not its size. The other quantities are unchecked. No measured shift was compared for Ca. No measured shift was compared for V.", "limits": "There is no silicon channel, gate metal or fixed charge, and the layer was put at the interface by hand. The potentials have no explicit long-range electrostatics. PET-MAD's energies favour large dipoles more than r²SCAN's do, so it probably exaggerates differences between layers. The slab's free faces can set its gap. The melt's height is fixed by an assumed volume for each oxide, which the added thickness mostly repeats.", "note": "This is one small glass. Its step scatters from glass to glass by 0.6 to 1.2 V, depending on the layer, so only the mean of many is a prediction. A state's shares are as the DFT code divides it among the atoms, and another division would give other shares.", "zero_of_the_shifts": "The blank only adds HfO₂ to HfO₂, which should shift nothing, yet its vacuum step lies 0.26 ± 0.05 V from that of the stack with no layer, for an unknown cause. So the zero of these shifts is unsure by about that much, and those from the blank were mostly more negative than the measured ones.", "threshold_shift_of_all_cells_V": {"mean": -0.392, "standard_error": 0.072, "cells": 125, "mean_from_the_stack_with_no_layer": -0.116}, "r2SCAN": {"vacuum_step_hafnia_less_silica_eV": -0.968, "slab_gap_eV": 2.069, "highest_filled_state_shares": {"O": 0.95, "Si": 0.0, "Hf": 0.05, "Ca": 0.0, "V": 0.0}, "lowest_empty_state_shares": {"O": 0.25, "Si": 0.0, "Hf": 0.03, "Ca": 0.0, "V": 0.72}, "threshold_shift_V": -0.401, "largest_force_left_eV_per_angstrom": 0.087, "dopants": {"Ca": {"effective_coordination_number": 5.13, "oxygen_bond_angstrom": 2.419, "share_of_its_oxygens_on_Si": 0.36, "share_of_its_oxygens_on_Hf": 0.36}, "V": {"effective_coordination_number": 3.82, "oxygen_bond_angstrom": 1.71, "share_of_its_oxygens_on_Si": 0.25, "share_of_its_oxygens_on_Hf": 0.46}}, "Si_O_Si_bridges": 43, "oxygens_on_one_Si": 10, "O_O_bonds": 0}, "structure_from_the_learned_potentials": {"cell_angstrom": [10.5, 10.5, 30.0], "elements": "O O Si O O O O Si Si O O Si O O O Si O O Si Si Si O O Si O O O Si O O Si Si O O O O O Si Si O O O Si Si O O Si O O Si O O O O O O O O O Si O Si Si O O O O Si Si O O Si Hf O O O Hf Hf O O O Hf O Hf O Hf Hf O O Hf Hf O O O O Hf O O O O Hf Hf O Hf Hf O O O O O O O O O Hf Hf Hf Hf O O O O O Hf O O Hf O O O O Hf O O O Hf Hf O O O Hf O O O O Ca V O V V O O O O V Ca O O V O O O O O O O O V O", "tags": "1000101110101100011011011111001100111011010100010001010111100101000010001122121211112122222221222112121221121122111212221221111111121222112212211111111111111111111111111", "positions_angstrom": [[9.486, 2.984, 10.25], [0.514, 7.755, 8.209], [7.578, 5.099, 6.248], [5.448, 2.96, 7.602], [10.404, 0.734, 11.345], [6.96, 9.418, 6.03], [8.192, 7.49, 11.48], [8.523, 3.452, 11.486], [2.546, 0.616, 9.58], [1.35, 4.02, 5.663], [2.658, 9.824, 16.26], [0.034, 3.964, 6.648], [1.283, 1.61, 9.352], [4.191, 9.762, 12.913], [3.249, 5.728, 5.894], [6.077, 6.374, 8.501], [7.47, 6.648, 5.674], [9.671, 6.179, 9.735], [10.308, 1.595, 9.966], [3.808, 7.034, 6.658], [5.421, 2.819, 11.132], [4.563, 3.059, 12.505], [5.039, 7.69, 5.829], [9.008, 0.735, 12.149], [0.245, 6.786, 12.034], [7.913, 0.406, 11.008], [6.937, 3.402, 11.243], [6.622, 7.653, 11.069], [6.71, 7.757, 7.934], [0.316, 5.029, 7.839], [6.598, 0.156, 10.044], [2.665, 9.669, 12.382], [4.504, 6.445, 8.032], [2.979, 3.756, 7.735], [8.855, 2.326, 12.666], [2.65, 0.23, 11.15], [8.901, 4.941, 11.963], [4.164, 3.02, 8.559], [9.364, 6.369, 11.303], [0.44, 8.692, 15.71], [4.05, 3.232, 5.411], [1.781, 6.244, 9.931], [5.555, 2.891, 5.996], [1.354, 9.965, 15.299], [9.461, 0.794, 8.842], [3.743, 1.508, 8.967], [9.966, 0.881, 7.312], [5.588, 1.245, 10.716], [0.534, 10.145, 7.0], [2.902, 4.169, 6.143], [2.411, 9.718, 8.739], [6.24, 6.414, 10.087], [6.595, 4.036, 5.483], [6.242, 9.098, 10.42], [0.008, 2.388, 7.036], [8.719, 1.891, 17.441], [8.282, 9.444, 16.234], [2.691, 5.652, 12.361], [1.721, 9.982, 13.678], [0.559, 6.25, 8.85], [9.084, 4.483, 6.082], [5.013, 9.597, 14.27], [1.488, 8.949, 7.653], [4.667, 3.675, 9.957], [8.576, 0.774, 6.502], [6.12, 1.372, 5.82], [6.996, 5.216, 7.783], [7.029, 0.372, 6.756], [1.804, 6.711, 11.522], [2.605, 8.134, 6.767], [6.599, 0.377, 8.381], [6.583, 7.89, 6.31], [0.083, 1.572, 17.597], [3.039, 9.018, 20.949], [6.506, 5.515, 24.581], [1.587, 0.267, 22.775], [3.972, 3.737, 20.419], [2.698, 9.014, 23.057], [0.48, 0.833, 15.665], [9.364, 3.766, 22.577], [7.832, 3.79, 19.093], [9.755, 7.106, 20.36], [6.607, 9.534, 13.891], [9.402, 3.678, 20.443], [4.064, 2.017, 24.545], [9.454, 0.192, 20.384], [0.112, 0.264, 24.162], [4.117, 0.268, 22.581], [9.313, 2.017, 24.536], [2.701, 2.017, 23.066], [7.948, 5.514, 23.053], [9.311, 5.52, 24.532], [6.508, 9.01, 24.582], [2.96, 2.01, 20.991], [1.255, 2.015, 24.589], [5.363, 0.261, 24.166], [4.115, 3.764, 22.582], [8.254, 1.906, 20.959], [0.448, 7.539, 18.632], [6.834, 3.762, 22.774], [1.745, 8.983, 19.284], [5.361, 7.262, 24.16], [9.429, 6.392, 16.304], [5.362, 3.763, 24.167], [7.95, 2.014, 23.059], [0.242, 9.03, 20.719], [3.003, 5.511, 20.993], [1.584, 3.765, 22.776], [8.464, 7.259, 18.761], [6.0, 7.603, 19.397], [9.362, 7.264, 22.57], [6.834, 0.263, 22.772], [6.91, 5.433, 17.056], [5.295, 5.264, 19.902], [7.08, 5.73, 19.096], [0.109, 3.765, 24.165], [4.107, 0.412, 17.171], [2.698, 5.517, 23.059], [1.254, 5.517, 24.583], [9.366, 0.269, 22.574], [5.354, 2.152, 20.017], [4.112, 7.262, 22.575], [6.507, 2.011, 24.586], [4.17, 0.446, 20.46], [10.498, 10.13, 18.368], [2.886, 3.916, 18.765], [9.733, 8.237, 17.182], [7.478, 1.326, 15.009], [10.446, 2.021, 19.676], [5.636, 9.463, 21.063], [5.616, 1.971, 17.223], [0.109, 7.264, 24.157], [8.136, 8.966, 20.876], [1.581, 7.265, 22.765], [4.064, 9.013, 24.532], [7.948, 9.014, 23.051], [4.134, 7.072, 20.397], [7.817, 0.054, 19.125], [6.832, 7.264, 22.764], [1.256, 9.012, 24.582], [7.005, 1.906, 18.617], [9.313, 9.015, 24.527], [4.063, 5.517, 24.537], [0.045, 5.284, 20.284], [4.858, 0.337, 15.271], [10.353, 2.914, 14.632], [6.617, 9.197, 19.774], [3.11, 7.576, 18.872], [5.718, 6.815, 14.043], [7.919, 10.287, 14.781], [8.109, 5.638, 20.89], [1.973, 3.293, 11.287], [0.734, 3.455, 16.817], [7.365, 6.805, 14.58], [2.501, 3.533, 17.135], [5.49, 2.95, 15.144], [3.596, 4.164, 16.105], [5.221, 5.296, 14.27], [8.036, 5.624, 15.766], [9.13, 10.313, 13.457], [1.936, 3.385, 13.867], [2.727, 1.843, 17.042], [2.394, 8.199, 11.747], [5.707, 7.3, 12.369], [2.895, 0.141, 18.917], [8.357, 4.168, 15.059], [4.762, 8.069, 14.876], [2.802, 3.845, 12.522], [5.419, 10.231, 18.725]]}, "structure_after_r2SCAN": {"cell_angstrom": [10.5, 10.5, 30.0], "elements": "O O Si O O O O Si Si O O Si O O O Si O O Si Si Si O O Si O O O Si O O Si Si O O O O O Si Si O O O Si Si O O Si O O Si O O O O O O O O O Si O Si Si O O O O Si Si O O Si Hf O O O Hf Hf O O O Hf O Hf O Hf Hf O O Hf Hf O O O O Hf O O O O Hf Hf O Hf Hf O O O O O O O O O Hf Hf Hf Hf O O O O O Hf O O Hf O O O O Hf O O O Hf Hf O O O Hf O O O O Ca V O V V O O O O V Ca O O V O O O O O O O O V O", "tags": "1000101110101100011011011111001100111011010100010001010111100101000010001122121211112122222221222112121221121122111212221221111111121222112212211111111111111111111111111", "positions_angstrom": [[9.506, 3.011, 10.22], [0.514, 7.755, 8.209], [7.578, 5.099, 6.248], [5.448, 2.96, 7.602], [10.419, 0.766, 11.322], [6.96, 9.418, 6.03], [8.204, 7.507, 11.461], [8.533, 3.471, 11.451], [2.54, 0.624, 9.559], [1.35, 4.02, 5.663], [2.604, 9.909, 16.23], [0.034, 3.964, 6.648], [1.281, 1.612, 9.307], [4.212, 9.732, 12.82], [3.249, 5.728, 5.894], [6.077, 6.374, 8.501], [7.47, 6.648, 5.674], [9.672, 6.184, 9.728], [10.317, 1.615, 9.942], [3.808, 7.034, 6.658], [5.442, 2.831, 11.106], [4.575, 3.076, 12.475], [5.039, 7.69, 5.829], [9.021, 0.752, 12.118], [0.255, 6.783, 12.027], [7.927, 0.41, 10.987], [6.951, 3.425, 11.206], [6.639, 7.665, 11.043], [6.71, 7.757, 7.934], [0.316, 5.029, 7.839], [6.609, 0.161, 10.036], [2.675, 9.689, 12.329], [4.504, 6.445, 8.032], [2.979, 3.756, 7.735], [8.855, 2.342, 12.622], [2.644, 0.269, 11.124], [8.91, 4.953, 11.945], [4.164, 3.02, 8.559], [9.373, 6.383, 11.294], [0.385, 8.799, 15.567], [4.05, 3.232, 5.411], [1.783, 6.252, 9.92], [5.555, 2.891, 5.996], [1.338, 10.055, 15.215], [9.461, 0.794, 8.842], [3.743, 1.508, 8.967], [9.966, 0.881, 7.312], [5.605, 1.255, 10.711], [0.534, 10.145, 7.0], [2.902, 4.169, 6.143], [2.411, 9.718, 8.739], [6.258, 6.411, 10.082], [6.595, 4.036, 5.483], [6.253, 9.104, 10.398], [0.008, 2.388, 7.036], [8.752, 2.034, 17.262], [8.214, 9.498, 16.195], [2.709, 5.682, 12.339], [1.758, 10.049, 13.616], [0.559, 6.25, 8.85], [9.084, 4.483, 6.082], [5.028, 9.602, 14.182], [1.488, 8.949, 7.653], [4.692, 3.689, 9.936], [8.576, 0.774, 6.502], [6.12, 1.372, 5.82], [6.996, 5.216, 7.783], [7.029, 0.372, 6.756], [1.809, 6.732, 11.501], [2.605, 8.134, 6.767], [6.599, 0.377, 8.381], [6.583, 7.89, 6.31], [0.101, 1.702, 17.465], [3.061, 9.166, 20.77], [6.541, 5.665, 24.405], [1.622, 0.417, 22.599], [3.997, 3.891, 20.238], [2.733, 9.164, 22.881], [0.489, 0.94, 15.544], [9.399, 3.916, 22.4], [7.856, 3.938, 18.918], [9.799, 7.241, 20.214], [6.62, 9.554, 13.802], [9.421, 3.825, 20.274], [4.099, 2.167, 24.369], [9.475, 0.324, 20.217], [0.147, 0.414, 23.986], [4.152, 0.418, 22.405], [9.348, 2.167, 24.36], [2.736, 2.167, 22.89], [7.983, 5.664, 22.877], [9.346, 5.67, 24.356], [6.542, 9.16, 24.405], [2.991, 2.167, 20.814], [1.29, 2.165, 24.413], [5.398, 0.412, 23.99], [4.15, 3.914, 22.406], [8.286, 2.061, 20.783], [0.487, 7.669, 18.489], [6.868, 3.913, 22.598], [1.782, 9.14, 19.105], [5.396, 7.412, 23.983], [9.479, 6.456, 16.205], [5.397, 3.913, 23.991], [7.985, 2.164, 22.883], [0.28, 9.179, 20.561], [3.03, 5.663, 20.802], [1.619, 3.915, 22.6], [8.489, 7.407, 18.622], [6.021, 7.738, 19.209], [9.397, 7.414, 22.394], [6.869, 0.414, 22.596], [6.929, 5.583, 16.912], [5.335, 5.411, 19.764], [7.1, 5.875, 18.947], [0.144, 3.915, 23.988], [4.109, 0.528, 17.042], [2.733, 5.667, 22.883], [1.289, 5.668, 24.407], [9.401, 0.419, 22.398], [5.379, 2.29, 19.842], [4.147, 7.412, 22.399], [6.542, 2.161, 24.409], [4.195, 0.602, 20.303], [10.481, 10.256, 18.221], [3.002, 4.067, 18.518], [9.736, 8.323, 17.076], [7.443, 1.345, 14.9], [10.473, 2.162, 19.511], [5.661, 9.582, 20.901], [5.627, 2.089, 17.064], [0.144, 7.414, 23.98], [8.159, 9.111, 20.698], [1.616, 7.415, 22.588], [4.099, 9.163, 24.355], [7.983, 9.164, 22.875], [4.163, 7.225, 20.217], [7.802, 0.218, 18.983], [6.867, 7.414, 22.588], [1.291, 9.162, 24.405], [7.034, 2.07, 18.444], [9.348, 9.166, 24.351], [4.097, 5.668, 24.361], [0.077, 5.421, 20.124], [4.838, 0.355, 15.152], [10.31, 2.995, 14.548], [6.634, 9.336, 19.602], [3.16, 7.747, 18.686], [5.774, 6.86, 13.997], [7.915, 10.312, 14.716], [8.147, 5.773, 20.721], [2.078, 3.383, 11.095], [0.751, 3.571, 16.671], [7.44, 6.92, 14.464], [2.525, 3.675, 16.913], [5.465, 3.012, 14.973], [3.542, 4.305, 15.804], [5.348, 5.319, 14.203], [8.08, 5.716, 15.646], [9.148, 10.328, 13.42], [1.859, 3.342, 13.66], [2.788, 1.992, 16.799], [2.37, 8.231, 11.694], [5.705, 7.333, 12.33], [2.884, 0.342, 18.777], [8.37, 4.249, 14.945], [4.794, 8.094, 14.836], [2.813, 3.872, 12.416], [5.408, 10.329, 18.568]]}, "run_times": ["melt and quench of 2 cells with the learned potential PET-MAD, 64 runs (169 atoms): 3,159 to 12,857 s each on 4 vCPUs (AMD EPYC, Intel Xeon).", "r²SCAN relaxation, 128 runs (169 atoms): 112 to 1,063 s each on 16 vCPUs (AMD EPYC, Intel Xeon).", "HSE06 single point, 4 runs (169 atoms): 953 to 1,256 s each on 16 vCPUs (AMD EPYC, Intel Xeon)."]}